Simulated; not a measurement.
{"formula": "HgP", "space_group": "R-3m", "property": "refractive index and optical absorption", "method": {"name": "r²SCAN+rVV10 by independent particles, moved to HSE06's gap, without excitons, local fields, phonons or spin–orbit coupling", "program": "dft", "known_error": "In our tests on 54 crystals with direct gaps over 1.2 eV, it missed the refractive index measured below the gap by 3% on average, while Abbe numbers were about a quarter too high, and absorption near the edge was often only half the measured."}, "notes": ["Local fields would lower the index and the absorption most for light polarised perpendicular to its layers. In our tests on four layered semiconductors, that index less the one within the layers was 0.2 to 0.6 too high, so a large birefringence may be half the real one, and a small one many times too small or of the wrong sign.", "Coordinates of k are in the reciprocal axes of the conventional cell."], "caution": "Some of these results are doubtful; see the notes after them.", "structure": {"cell": {"a": 3.27, "c": 29.847}, "sites": [["Hg", "6c", 0, 0, 0.1189], ["P", "6c", 0, 0, 0.3128]], "relaxed_in": "r²SCAN+rVV10", "starting_structure": "a calculated one from the Alexandria database"}, "values": {"refractive_index_at_long_wavelengths": 5.08, "electronic_permittivity": 25.8, "refractive_index_at_589_nm": 3.75, "refractive_index_at_589_nm_by_polarisation": {"across c": 3.66, "along c": 4.0}, "birefringence_at_long_wavelengths": 0.815, "birefringence_at_589_nm": 0.341, "abbe_number": null, "onset_of_direct_absorption_at_1_per_μm_eV": 0.87, "onset_above_band_gap_eV": 0.72, "onset_of_direct_absorption_at_10_per_μm_eV": 0.96, "direct_absorption_at_589_nm_per_μm": 63, "efficiency_of_an_ideal_solar_cell_0.5_μm_thick_by_direct_absorption_percent": 0.4}, "ground_state": {"method": "r²SCAN+rVV10", "program": "dft", "energy_above_hull_meV_per_atom": 26, "magnetic_order": "none"}, "notes_on_the_results": {"notes": ["Every transition is moved up by 0.07 eV, which makes the least direct gap 0.87 eV, as in HSE06. The band gap in HSE06 is 0.16 eV, and without phonons nothing is absorbed between the two.", "The transition across r²SCAN+rVV10's least direct gap, at a point near k = (0, 0.47, 0.31), is allowed: its Kane energy 2|p|²/m is 3.83 eV, as a mean over polarisations (4.2 across c and 3.0 along c).", "Up to 8 eV, the mean ε₂, smoothed by 0.1 eV, has peaks of 36 at 1.3 eV and 15 at 4.4 eV.", "Light of 589 nm lies above the direct gap, so the index there is the real part of a complex one, which we haven't tested and which can change fast with the wavelength. The mean index doesn't rise from 656 nm to 486, where it is 4.22 and 3.02, so it has no Abbe number.", "Sunlight (AM1.5G) offers 69.0 mA/cm² above the band gap of 0.16 eV, of which a film 500 nm thick on a mirror, with no reflection at its front, absorbs 52.1 by direct transitions. With only the radiative loss of a perfect absorber with that gap, a film's efficiency would be 0.4%.", "Spin–orbit coupling, which is left out, narrows the least direct gap by 0.09 eV, and may move the onsets by as much. A solar cell's efficiency could be far from this one.", "The onsets share the error of HSE06's gap. In our tests on 27 semiconductors to which it gave under 1 eV, HSE06 missed the measured gap by 0.2 eV on average.", "The remaining notes are on the crystal's structure and ground state.", "In r²SCAN+rVV10, a gap as narrow as this crystal's is often half the real one, or less."]}, "run_times": {"this_property": ["HSE06 single point with band energies, 4 runs (4 atoms, 169 k-points): from 14 s to 25 s (both of those: bands at 12 k-points) on 16 vCPUs (Intel Xeon), summing to 75 s.", "r²SCAN+rVV10 single point with independent-particle optics (4 atoms, 432 k-points, 43 bands, k·p interpolation between the k-points): 12 s on 4 vCPUs (AMD EPYC).", "r²SCAN+rVV10 single point with independent-particle optics (4 atoms, 432 k-points, 1 k-point for the optics, 7 empty bands): 5 s on 4 vCPUs (AMD EPYC).", "Together these used 21 vCPU-minutes."]}}